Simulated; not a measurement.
{"formula": "Sc6Se5S", "space_group": "C2/m", "property": "plasma frequency and Fermi velocity", "method": {"name": "r²SCAN", "program": "The DFT code and BoltzTraP2 26.3.1", "known_error": "In our tests on 28 metals, its plasma frequencies missed the measured ones by 13% in the median and were mostly too high, most of all in the magnets Fe and FeSn, at 1.7 and 2.6 times the measured."}, "notes": ["BoltzTraP2 interpolated the bands from 654 irreducible k-points. The sums over the Fermi surface are at 300 K, without spin–orbit coupling. The plasma frequency is Drude's, unscreened. All electrons are taken to have one mean free path λ, which isn't calculated. Correlations that make electrons heavier are left out."], "caution": "Some of these results are doubtful; see the notes after them.", "values": {"plasma_frequency_eV": 0.94, "rms_fermi_velocity_1e5_m_per_s": 2.44, "resistivity_times_mean_free_path_1e-16_ohm_m2": 150, "lowest_plasma_frequency_eV": 0.78, "highest_plasma_frequency_eV": 1.16, "resistivity_times_mean_free_path_along_best_axis_1e-16_ohm_m2": 105, "resistivity_times_mean_free_path_along_worst_axis_1e-16_ohm_m2": 202}, "structure": {"cell": {"a": 6.66, "b": 11.541, "c": 6.645, "beta": 109.28}, "sites": [["Sc", "4i", 0.2768, 0, 0.7315], ["Sc", "8j", 0.2259, 0.3499, 0.729], ["Se", "2a", 0, 0, 0], ["Se", "4g", 0, 0.3277, 0], ["Se", "4h", 0, 0.166, 0.5], ["S", "2d", 0, 0.5, 0.5]], "relaxed_in": "r²SCAN", "starting_structure": "a calculated one from the Alexandria database"}, "ground_state": {"method": "r²SCAN", "program": "dft", "energy_above_hull_meV_per_atom": 14, "magnetic_order": "none"}, "notes_on_the_results": {"notes": ["The plasma frequency is 1.16 eV at 3° from a, 0.83 at 3° from the normal to the ab plane and 0.78 along b, with a root mean square of 0.94.", "The resistivity times λ is 105 × 10⁻¹⁶ Ω m² at 4° from the normal to the bc plane, 179 at 4° from c and 202 along b, with a harmonic mean of 150.", "In this method it has few carriers, whose number rests on a slight overlap of the bands, so these figures are only rough."]}, "run_times": {"this_property": ["r²SCAN single point with band energies, 5 runs (12 atoms, 192 k-points): from 12 s (bands at 94 k-points) to 31 s (bands at 654 k-points) on 16 vCPUs (AMD EPYC), summing to 1.8 min.", "BoltzTraP2, band interpolation and Boltzmann transport, 3 runs (12 atoms, 6 bands): from 3 s (94 irreducible k-points) to 4 s (654 irreducible k-points) on 4 vCPUs (Intel Xeon), summing to 11 s.", "Together these used 30 vCPU-minutes."]}}